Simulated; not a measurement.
{"formula": "Li2CrVO4", "space_group": "C2/m", "property": "lattice thermal conductivity", "of": {"temperature_K": 300}, "method": {"name": "the phonons' Boltzmann equation with three-phonon, four-phonon and isotope scattering but none by spins, and wave-like tunnelling between branches, on forces from r²SCAN+U", "program": "The DFT code, phono3py 4.13 and FourPhonon 1.3, with our own scripts for the force constants", "known_error": "In our test of r²SCAN near 300 K on 44 crystals that are bonded in three dimensions, it lay typically 13% above single crystals' measured values and 50% above polycrystals', and one in ten was off by a factor of 2. None of those was a metal or a magnet, or held hydrogen."}, "notes": ["The conductivity is a mean over directions, for the perfect lattice as it is at 0 K, whether or not that survives to this temperature.", "The force constants were fitted to the forces in 178 randomly displaced supercells, with Born charges found by perturbation theory with PBEsol+U, on the crystal as relaxed in that, with a U of 2.8 eV on Cr and 2.4 eV on V.", "The forces are those of the ferrimagnetic state that was calculated, at 0 K. Heat that the spins carry is left out, and so is their scattering of phonons. That scattering would lower the lattice's part, above all where the spins are disordered. In our test at 300 K, MnF₂, MnO and MnTe, and NiO and Fe₂O₃ with a U, came out at 0.7 to 1.4 times their measured conductivities, but Cr₂O₃ at 3.4 times.", "The strongest bonds set the cubic forces' share, which says little of a loosely held atom.", "The carriers' medians are weighted by the heat that each mode carries, and that of the free path needn't be the product of the other two. These medians follow whichever modes still carry the heat, so more scattering can raise them.", "The carriers' speed along a direction is only its part that way, and the figures that name no direction are of the mean.", "Branches are counted from the lowest at each wavevector.", "The phonons' mesh has 1,350 wavevectors, and a listed mode's share of the heat is that of all its equivalent wavevectors together. The modes nearest Γ also stand for the longer waves that the mesh misses, so their shares, and those of the lowest frequencies, depend on the mesh.", "Tunnelling between branches is in the conductivity, and is left out of the shares of the heat and of the medians.", "The crystal is taken as perfectly ordered, and any mixing of its elements on one kind of site, as in a solid solution, would usually lower the conductivity, and greatly if their masses differ widely.", "An element's sites are numbered in the order in which the structure lists them.", "The heat capacity and the diffusivity too are the vibrations' alone.", "Wavevectors q are in the reciprocal axes of the conventional cell.", "The remaining notes are on the crystal's structure and ground state.", "In our tests on oxides, the gap in r²SCAN with a U missed measured ones by 0.5 eV on average, and was about as often too wide as too narrow.", "r²SCAN+U can choose the wrong magnetic order, or give one to a crystal that really has none."], "caution": "The crystal's structure or ground state is in some doubt; see the notes after the results.", "values": {"conductivity_W_per_m_K": 10, "conductivity_by_axis_W_per_m_K": {"a": 6.0, "b": 14, "c": 12}, "principal_conductivities_W_per_m_K": [5.9, 12, 14], "isotopically_pure_conductivity_W_per_m_K": 11, "conductivity_in_100_nm_grains_W_per_m_K": 8.1, "conductivity_by_axis_within_one_100_nm_grain_W_per_m_K": {"a": 4.2, "b": 11, "c": 9.0}, "frequency_below_which_heat_is_carried_in_100_nm_grains_cm-1": {"50%": 160, "90%": 345}, "percent_of_heat_by_the_lowest_three_branches_in_100_nm_grains": 71, "lattice_thermal_diffusivity_mm2_per_s": 3.0, "isochoric_heat_capacity_MJ_per_m3_K": 3.5, "heat_carriers": {"median_free_path_nm": 17, "median_speed_km_per_s": 4.6, "median_lifetime_ps": 3.6, "percent_of_heat_capacity_that_carries_half_the_heat": 1.7}, "heat_carriers_along_the_best_direction": {"median_speed_km_per_s": 3.5, "median_lifetime_ps": 2.9, "percent_of_heat_capacity_that_carries_half_the_heat": 1.5}, "heat_carriers_along_the_worst_direction": {"median_speed_km_per_s": 3.3, "median_lifetime_ps": 6.6, "percent_of_heat_capacity_that_carries_half_the_heat": 0.33}, "frequency_below_which_heat_is_carried_cm-1": {"50%": 139, "90%": 292}, "percent_of_heat_by_frequency_cm-1": {"0 to 50": 8, "50 to 100": 27, "100 to 150": 21, "150 to 200": 18, "200 to 250": 11, "250 to 300": 6, "300 to 350": 2, "350 to 400": 1, "400 to 450": 2, "450 to 500": 1, "over 500": 4}, "percent_of_heat_by_branch": {"1": 14, "2": 35, "3": 28, "4": 5, "5": 4, "6": 2, "7 to 24": 12}, "modes_that_carry_the_most_heat": [{"branch": 3, "at": "q = (1/5, 0, 0)", "equivalent_wavevectors": 2, "frequency_cm-1": 50, "speed_km_per_s": 7.0, "lifetime_ps": 28, "percent_of_heat": 2.0}, {"branch": 3, "at": "q = (0, 1/15, 0)", "equivalent_wavevectors": 2, "frequency_cm-1": 68, "speed_km_per_s": 8.8, "lifetime_ps": 14, "percent_of_heat": 1.8}, {"branch": 2, "at": "q = (0, 1/15, 0)", "equivalent_wavevectors": 2, "frequency_cm-1": 37, "speed_km_per_s": 4.9, "lifetime_ps": 41, "percent_of_heat": 1.7}, {"branch": 2, "at": "q = (1/5, 1/15, 0)", "equivalent_wavevectors": 4, "frequency_cm-1": 51, "speed_km_per_s": 5.1, "lifetime_ps": 23, "percent_of_heat": 1.6}, {"branch": 3, "at": "q = (0, 1/15, 1/9)", "equivalent_wavevectors": 4, "frequency_cm-1": 88, "speed_km_per_s": 8.2, "lifetime_ps": 8.5, "percent_of_heat": 1.6}, {"branch": 3, "at": "q = (0, 0, 1/9)", "equivalent_wavevectors": 2, "frequency_cm-1": 59, "speed_km_per_s": 8.0, "lifetime_ps": 14, "percent_of_heat": 1.5}, {"branch": 2, "at": "q = (1/5, 1/15, −1/9)", "equivalent_wavevectors": 4, "frequency_cm-1": 63, "speed_km_per_s": 5.2, "lifetime_ps": 20, "percent_of_heat": 1.4}, {"branch": 2, "at": "q = (0, 0, 1/9)", "equivalent_wavevectors": 2, "frequency_cm-1": 38, "speed_km_per_s": 5.1, "lifetime_ps": 33, "percent_of_heat": 1.4}], "heat_capacity_weighted_anharmonic_linewidth_percent_of_frequency": 2.2, "cubic_forces_at_classical_thermal_displacements_percent_of_harmonic": 16, "four_phonon_percent_of_heat_carrying_phonons_scattering": 11, "tunnelling_percent_of_conductivity": 4}, "structure": {"cell": {"a": 9.76, "b": 2.914, "c": 5.042, "beta": 99.41}, "sites": [["Li", "4i", 0.2511, 0, 0.7587], ["Cr", "2a", 0, 0, 0], ["V", "2d", 0, 0.5, 0.5], ["O", "4i", 0.1142, 0, 0.3703], ["O", "4i", 0.3852, 0, 0.1223]], "relaxed_in": "r²SCAN+U (U = 1 eV on Cr and 1 eV on V)", "starting_structure": "a calculated one from the Materials Project"}, "ground_state": {"method": "r²SCAN+U", "program": "dft", "energy_above_hull_meV_per_atom": 2, "magnetic_order": "ferrimagnetic", "kind_of_order_is_decided_in_this_method": false}, "notes_on_the_results": {"notes": ["The direction of the lowest principal value lies along the normal to b and c.", "The conductivity would be 15% higher without four-phonon scattering, and unchanged in the relaxation-time approximation.", "Our own correction for the longest sound waves, which phono3py's mesh samples poorly, gives 9% of the conductivity.", "The grains' walls are taken to scatter every phonon. The conductivity in grains includes 0.46 W/(m K) of tunnelling, which was calculated again with the walls' scattering added to the modes' widths. The values by axis within one grain include tunnelling.", "Tunnelling isn't calculated again for the mean values without four-phonon scattering and with one isotope of each element, but is held at 0.45 W/(m K).", "By the fitted force constants, the lowest optical mode at Γ is 222 cm⁻¹, moving the atoms mostly along b, with 38% of its kinetic energy on Li, 37% on V, 12% on Cr and 12% on O; and the lowest mode of the waves that double the cell, at the zone-boundary point q = (1, 0, 0), is 87 cm⁻¹, moving the atoms mostly along c, with 35% of its kinetic energy on O (19% on O1 and 16% on O2), 33% on Cr and 32% on V. A mode can be low because its atoms are heavy, so these shares needn't show which atom is held most loosely.", "A separate calculation of its harmonic spectrum, by frozen waves, found no imaginary mode at its own wavevectors.", "The remaining notes are on the crystal's structure and ground state.", "The magnetic order is undecided, since the lowest states are too close to rank with confidence."]}, "run_times": {"this_property": ["Drawing of randomly displaced supercells: 1 s on 4 vCPUs (AMD EPYC).", "r²SCAN+U single point, 174 runs (spin-polarised): from 7 s (24 atoms, 36 k-points) to 96 s (40 atoms, 24 k-points) on 16 vCPUs, summing to 79 min.", "r²SCAN+U single point, 8 runs (24 atoms, 3×3×3 k-mesh, spin-polarised): 38 to 49 s each on 4 vCPUs (Intel Xeon), summing to 5.9 min.", "PBEsol+U single point, 5 runs (8 atoms, spin-polarised): from 5 s (80 k-points, light settings) to 19 s (600 k-points) on 4 vCPUs (Intel Xeon), summing to 48 s.", "PBEsol+U search for the lowest filling of the orbitals, 2 runs (8 atoms, 36 k-points, spin-polarised, light settings): 4 to 14 s each on 4 vCPUs (Intel Xeon).", "PBEsol+U relaxation (8 atoms, 128 k-points, spin-polarised, 6 steps): 13 s on 4 vCPUs (Intel Xeon).", "PBEsol+U single point with band energies (8 atoms, 600 k-points, bands at 217 k-points, spin-polarised): 10 s on 16 vCPUs (Intel Xeon).", "PBEsol+U single point with band energies (8 atoms, 600 k-points, bands at 41 k-points, spin-polarised): 18 s on 4 vCPUs (Intel Xeon).", "PBEsol+U DFPT permittivity and Born charges with their ground state (8 atoms, 324 k-points, further k-points of its own for the field's response, spin-polarised): 28 s on 16 vCPUs (Intel Xeon).", "phono3py and FourPhonon, phonon Boltzmann transport with three-phonon scattering and randomly sampled four-phonon processes, after a fit of force constants to given forces (8 atoms, 1,350 three-phonon q-points): 4.8 min on 16 vCPUs (AMD EPYC).", "Together these used 23 vCPU-hours."]}}